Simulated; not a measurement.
{"formula": "Ag5Zn2", "space_group": "C2/c", "property": "Bader charges", "method": {"name": "r²SCAN, with Bader's analysis of the density", "program": "our DFT code", "known_error": "In our tests on over 100 crystals, our DFT code's and VASP's mean charges of an element differed by 0.01 e in the median, and by about 0.3 e at most, in perchlorates, where our DFT code's match a calculation with all the electrons."}, "notes": ["Sites are numbered by element in the order of the structure's list, and are given only where an element's atoms differ by 0.05 e or more.", "A Bader charge is not an oxidation state: in a salt it's usually smaller, and in an alloy it also counts how the atoms share the space.", "Our own script averages the atoms' charges, and gives any maximum of the density on a bond between two like atoms of a non-metal or metalloid to those atoms.", "Electrons between the atoms, as in an electride, count as an atom's unless the density has a maximum there."], "structure": {"cell": {"a": 12.714, "b": 4.857, "c": 7.422, "beta": 93.94}, "sites": [["Ag", "4e", 0, 0.1898, 0.25], ["Ag", "8f", 0.1348, 0.1776, 0.9618], ["Ag", "8f", 0.2164, 0.332, 0.3219], ["Zn", "8f", 0.074, 0.3234, 0.6068]], "relaxed_in": "r²SCAN", "starting_structure": "a calculated one from the Alexandria database"}, "values": {"mean_charges_e": {"Ag": -0.12, "Zn": 0.29}, "charges_of_unlike_sites_e": {"Ag1": -0.17, "Ag2": -0.13, "Ag3": -0.08}, "mean_basin_volumes_Å3": {"Ag": 17.4, "Zn": 13.7}}, "ground_state": {"method": "r²SCAN", "program": "our DFT code", "energy_above_hull_meV_per_atom": 18, "magnetic_order": "none"}, "run_times": {"this_property": ["Our DFT code, r²SCAN single point with Bader charges (14 atoms, 400 k-points): 26 s on 16 vCPUs (AMD EPYC)."]}}